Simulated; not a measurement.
{"formula": "Sc2Co2Sn", "space_group": "C2/c", "property": "orbital make-up of the electronic states", "method": {"name": "r²SCAN, with Löwdin's projections of the states", "program": "our DFT code", "known_error": "In our tests on 61 crystals, our DFT code and VASP agreed within 0.05 eV on a centre and 1 point on a share nine times in ten, but another choice of orbitals often changes a share by 10 to 60% of itself, and typically moves a centre by 0.1 eV, or by 0.3 for an early metal's d and 0.7 for a metal's p."}, "notes": ["Our DFT code projects the states on free atoms' orbitals, made orthogonal by Löwdin's method, and our own script averages over energy, so counts and shares are approximate.", "A shell's centre is the mean energy of the middle 80% of its filled states, over all its element's atoms, and its marks are the means around their 10% and 90% points. Its count includes its share of the bonds, so a formally empty shell has one too.", "Energies are from the Fermi level, and states are counted down to −12 eV, or −17 for Sc 3d, Sn 5s and Sn 5p. A shell may have gaps between its marks, so its centre is a mean and needn't be a level. Weight in a distant band can pull a mark far out, and the centre too.", "Densities of states are of both spins, and are converged to about 5%, except beside narrow peaks and in dips. Those at the Fermi level are averaged over about 0.1 eV, so beside a steep edge they take in its tail.", "The rest of the states lies in shells that aren't named, such as most elements' outer s, or in no orbital, as between the atoms. Most metals' empty p shells aren't projected on, so their neighbours' counts and shares take in part of that weight.", "The d shell of Sc is wide enough to take in part of the neighbours' states, so its weight in the filled states and at the Fermi level can be too high.", "These states are calculated without spin–orbit coupling, which would split Sn 5p.", "The remaining notes are on the crystal's structure and ground state.", "r²SCAN puts the magnetic metals Cr, Fe and Co too low in energy beside many of their compounds, so one that has been made can seem unstable, most of all where that element is among its competing phases.", "r²SCAN can give a metal moments that are too large, or that the real one lacks, and can choose the wrong order."], "values": {"filled_shells": {"Sc 3d": {"electrons_per_atom": 1.9, "centre_eV": -1.82, "lower_mark_eV": -4.5, "upper_mark_eV": -0.4}, "Co 3d": {"electrons_per_atom": 7.9, "centre_eV": -1.95, "lower_mark_eV": -3.4, "upper_mark_eV": -0.7}, "Sn 5s": {"electrons_per_atom": 1.4, "centre_eV": -8.23, "lower_mark_eV": -9.2, "upper_mark_eV": -3.9}, "Sn 5p": {"electrons_per_atom": 3.3, "centre_eV": -3.19, "lower_mark_eV": -5.1, "upper_mark_eV": -0.8}}, "states_at_the_fermi_level_per_eV_per_atom": 0.45, "mean_states_per_eV_per_atom_in_ranges_from_the_fermi_level": {"−1.5 to 0 eV": 1.11, "−0.3 to 0 eV": 0.54, "0 to 0.3 eV": 0.54, "0 to 1.5 eV": 0.87}, "shares_at_the_fermi_level_percent": {"Co 3d": 39, "Sc 3d": 36, "Sn 5p": 11, "Sn 5s": 1, "the rest": 14}, "states_at_the_fermi_level_per_eV_per_atom_of_its_element": {"Sc 3d": 0.41, "Co 3d": 0.44, "Sn 5s": 0.014, "Sn 5p": 0.25}}, "structure": {"cell": {"a": 9.232, "b": 5.151, "c": 7.561, "beta": 105.77}, "sites": [["Sc", "8f", 0.1498, 0.1589, 0.1486], ["Co", "8f", 0.1467, 0.3491, 0.5024], ["Sn", "4e", 0, 0.6685, 0.25]], "relaxed_in": "r²SCAN", "starting_structure": "a calculated one from the Alexandria database"}, "ground_state": {"method": "r²SCAN", "program": "our DFT code", "energy_above_hull_meV_per_atom": 94, "magnetic_order": "antiferromagnetic"}, "notes_on_the_results": {"notes": ["Within 1.5 eV of the Fermi level the density of states, per eV and atom and averaged over about 0.1 eV, is highest (1.59) at −1.45 eV. It stays above half of that from −2.63 to −0.33 eV, which reaches beyond those 1.5 eV. Within 1.5 eV of the Fermi level it is lowest (0.45) at the Fermi level."]}, "run_times": {"this_property": ["Our DFT code, r²SCAN single point with density of states (10 atoms, 320 k-points, 2,025-point k-mesh for the density of states, spin-polarised): 4.7 min on 16 vCPUs (Intel Xeon)."]}}